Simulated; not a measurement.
{"formula": "NbHBr6", "space_group": "P-1", "property": "spin–orbit splittings at the band edges", "method": {"name": "r²SCAN with spin–orbit coupling", "program": "dft", "known_error": "In our tests on 11 semiconductors with no atom heavier than tellurium, r²SCAN's split-off energies were typically 5% under the measured ones (in Carrier and Wei, arXiv:cond-mat/0403409), while its gaps are usually too narrow, and its spin splittings have had only one test against measurement (Sakano et al., arXiv:1205.3005)."}, "notes": ["The bands, and so the gap, were made self-consistent with spin–orbit coupling, with no atom moved.", "The crystal has an inversion, which with time reversal keeps every level twofold, so no band's spins are split.", "Coordinates of k are in the reciprocal axes of the conventional cell.", "The remaining notes are on the crystal's structure and ground state.", "The gap of a halide in r²SCAN+rVV10 is typically 25 to 35% too narrow, by our tests."], "values": {"r²SCAN_gap_without_the_coupling_eV": 1.52, "r²SCAN_gap_with_the_coupling_eV": 1.48, "valence_top_at": "Γ", "conduction_bottom_at": "zone-boundary point k = (0, 0.5, 0)", "valence_spin_splitting_meV": 0, "valence_spin_splitting_coefficient_α_eV_Å": 0, "conduction_spin_splitting_meV": 0, "conduction_spin_splitting_coefficient_α_eV_Å": 0}, "structure": {"cell": {"a": 6.552, "b": 6.509, "c": 6.416, "alpha": 101.3, "beta": 96.13, "gamma": 120.4}, "sites": [["Nb", "1a", 0, 0, 0], ["H", "1d", 0.5, 0, 0], ["Br", "2i", 0.086, 0.3914, 0.2512], ["Br", "2i", 0.2337, 0.2366, 0.7595], ["Br", "2i", 0.4025, 0.0679, 0.2238]], "relaxed_in": "r²SCAN+rVV10", "starting_structure": "a calculated one from the Alexandria database"}, "ground_state": {"method": "r²SCAN+rVV10", "program": "dft", "energy_above_hull_meV_per_atom": 39, "magnetic_order": "none"}, "notes_on_the_results": {"notes": ["Without the coupling, neither edge is a threefold level that lies clear of the other bands, so no split-off energy is given."]}, "run_times": {"this_property": ["r²SCAN single point (8 atoms, 48 k-points): 6 s on 4 vCPUs (Intel Xeon).", "r²SCAN single point (8 atoms, 180 k-points): 9 s on 16 vCPUs (Intel Xeon).", "r²SCAN single point with band energies (8 atoms, 48 k-points, bands at 197 k-points): 7 s on 16 vCPUs (Intel Xeon).", "r²SCAN single point with band energies, 3 runs (8 atoms, 48 k-points): from 8 s (bands at 15 k-points) to 19 s (bands at 83 k-points) on 4 vCPUs (Intel Xeon), summing to 43 s.", "r²SCAN+SOC single point with band energies (8 atoms, 48 k-points, with a search for the band edges over many further k-points): 6 s on 16 vCPUs (Intel Xeon).", "Together these used 9.1 vCPU-minutes."]}}